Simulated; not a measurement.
{"formula": "KEuMnO3", "space_group": "Cmcm", "property": "electric field gradients and quadrupole couplings", "method": {"name": "r²SCAN+U (U = 1.7 eV on Mn)", "program": "dft", "known_error": "In our tests on 74 crystals, none a known magnet or with a U, 83 quadrupole couplings lay typically 10% from the measured ones, but small ones can be far off, and in four salts with nearly degenerate d orbitals Fe's Mössbauer splittings were mostly 1.6 to 3 times too large."}, "notes": ["The gradients are for atoms at rest. Vzz is the tensor's principal value of largest size. A coupling is the size of eQVzz/h, for the isotope's tabulated quadrupole moment Q (Stone, IAEA, INDC(NDS)-0833, 2021). A site's number counts its element's sites in the structure's order.", "Spin–orbit coupling is left out, which can move the gradients at and beside Eu. In our tests it moved some heavy elements' by next to nothing, and Bi's in Bi₂Se₃ by over half.", "The gradients are those of the magnetic state, whose order, uneven filling of the orbitals or slight distortion can give a site a gradient or an asymmetry that the structure's symmetry forbids. Where it makes a site's atoms differ, the largest is given. An NQR line leaves out the hyperfine field of that order, which would split it.", "The remaining notes are on the crystal's structure and ground state.", "r²SCAN puts Eu's filled 4f levels too high, which narrows the gap of a compound of divalent Eu or closes it, and its volume can be 5% too small. It also binds trivalent Eu too weakly, by about 0.6 eV for each Eu atom beyond its usual error, in our test against measurement.", "Beside the open 4f shell of trivalent Ce, Eu or Yb, the gap in r²SCAN+U usually opens at the 4f levels, and was 4 to 8 times too narrow in our tests on five oxides.", "r²SCAN+U can choose the wrong magnetic order, or give one to a crystal that really has none."], "caution": "Some of these results are doubtful; see the notes after them.", "values": {"sites": {"K": {"Vzz_1e21_V_per_m2": -0.65, "asymmetry": 0.98, "isotope": "39K", "quadrupole_coupling_size_MHz": 0.949, "highest_NQR_line_MHz": 0.545}, "Eu": {"Vzz_1e21_V_per_m2": null}, "Mn": {"Vzz_1e21_V_per_m2": -6.84, "asymmetry": 0.68, "Vzz_axis": "along c", "isotope": "55Mn", "quadrupole_coupling_size_MHz": 54.6, "highest_NQR_line_MHz": 15.2}, "O1": {"Vzz_1e21_V_per_m2": 3.07, "asymmetry": 0.67, "isotope": "17O", "quadrupole_coupling_size_MHz": 1.9, "highest_NQR_line_MHz": 0.531}, "O2": {"Vzz_1e21_V_per_m2": -2.69, "asymmetry": 0.96, "isotope": "17O", "quadrupole_coupling_size_MHz": 1.67, "highest_NQR_line_MHz": 0.443}}}, "structure": {"cell": {"a": 3.613, "b": 12.027, "c": 9.764}, "sites": [["K", "4c", 0, 0.2684, 0.25], ["Eu", "4a", 0, 0, 0], ["Mn", "4c", 0, 0.54, 0.25], ["O", "4c", 0, 0.9549, 0.25], ["O", "8f", 0, 0.3908, 0.5703]], "relaxed_in": "r²SCAN+U (U = 1.7 eV on Mn)", "starting_structure": "a calculated one from the Open Quantum Materials Database"}, "ground_state": {"method": "r²SCAN+U", "program": "dft", "energy_above_hull_meV_per_atom": 137, "magnetic_order": "antiferromagnetic"}, "notes_on_the_results": {"notes": ["In 10²¹ V/m², Vzz comes out as +18.9 (asymmetry 0.84) at Eu. That isn't given as a value, since the f shell isn't half full, and this calculation can't be relied on for which of its orbitals are filled.", "By Löwdin's projections, Mn's d orbitals hold 5.29 electrons, and dxy + dx²−y² − (dxz + dyz)/2 − dz² is +0.01, with z along the axis of Vzz. These counts move charge from anions to cations, so they compare only between sites with like neighbours, and to about 0.03 electron. A positive imbalance makes Vzz more positive, but uneven p orbitals, which aren't counted, often outweigh it.", "Where the asymmetry is near 1, Vzz's sign and axis say little.", "The remaining notes are on the crystal's structure and ground state.", "Its Eu has a moment of about 6 μB, which marks it as trivalent, or nearly so. The real trivalent ion has no moment in its ground state, since its orbital moment, which is left out here, cancels its spin. r²SCAN+U also puts its one empty majority-spin 4f level at or just above the Fermi level, which closes any real gap or makes it far too narrow.", "In its magnetic order, a distortion strains the crystal by up to 0.3% and shifts atoms by up to 0.03 Å, which is averaged out in the structure that is given.", "The electrons with a U may settle in several states, and this is the lowest that a search found in this cell."]}, "run_times": {"this_property": ["r²SCAN+U single point with electric field gradients (24 atoms, 90 k-points, spin-polarised): 27 s on 16 vCPUs (AMD EPYC).", "r²SCAN+U single point (24 atoms, 90 k-points, spin-polarised): 95 s on 16 vCPUs (Intel Xeon).", "Together these used 33 vCPU-minutes."]}}